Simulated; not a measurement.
{"material": "amorphous SiO₂/largely crystalline HfO₂ with an oxide layer of 75% Eu and 25% Rb", "family": "dipole layers between amorphous silica and largely crystalline hafnia", "design": {"dopant": "Rb", "codopant": "Eu", "share": 75}, "added_cations_1e14_per_cm2": {"Eu": 5.44, "Rb": 1.81}, "method": "Learned potentials made this structure. NEP89 quenched the two films, and PET-MAD relaxed them, and then, with every mass set to 25 u, melted the middle of the stack at 5000 K, held it at 3200 K for 4.5 ps, cooled it to 1400 K in 9 ps and then to 100 K, and relaxed it. r²SCAN in VASP at 420 eV (PAW, Γ point, dipole correction) then relaxed it for up to 12 steps, towards 0.12 eV/Å. Atoms tagged 0 stayed where the potentials put them, and those tagged 2 moved as one body. A threshold shift is the vacuum step of a blank, which is the same stack with a layer of HfO₂, less this stack's. The learned potential is poor for open 4f shells, so it melted Y in place of Eu, and only the DFT relaxation tells the two apart. There Eu is trivalent, with its 4f electrons held in the core, so their levels are left out of the gap. Our DFT code has no PAW file of Eu, Gd or Yb with 4f in the core, so VASP calculated these cells. The undoped ones are our DFT code's.", "check_against_measurements": "This method missed its check: for six elements, differences between mean shifts were 0.32 V off, where 0.25 was allowed and predicting no change gives 0.44. That supports a large change's direction, and not its size. The other quantities are unchecked. No measured shift was compared for Eu. No measured shift was compared for Rb.", "limits": "There is no silicon channel, gate metal or fixed charge, and the layer was put at the interface by hand. The potentials have no explicit long-range electrostatics. PET-MAD's energies favour large dipoles more than r²SCAN's do, so it probably exaggerates differences between layers. The slab's free faces can set its gap. The melt's height is fixed by an assumed volume for each oxide, which the added thickness mostly repeats.", "note": "This is one small glass. Its step scatters from glass to glass by 0.6 to 1.2 V, depending on the layer, so only the mean of many is a prediction. A state's shares are of its weight inside VASP's PAW spheres, and another division would give other shares.", "zero_of_the_shifts": "The blank only adds HfO₂ to HfO₂, which should shift nothing, yet its vacuum step lies 0.26 ± 0.05 V from that of the stack with no layer, for an unknown cause. So the zero of these shifts is unsure by about that much, and those from the blank were mostly more negative than the measured ones.", "threshold_shift_of_all_cells_V": {"mean": -0.809, "standard_error": 0.083, "cells": 127, "mean_from_the_stack_with_no_layer": -0.547}, "r2SCAN": {"vacuum_step_hafnia_less_silica_eV": -0.932, "slab_gap_eV": 4.18, "highest_filled_state_shares": {"O": 0.93, "Si": 0.0, "Hf": 0.02, "Eu": 0.05, "Rb": 0.0}, "lowest_empty_state_shares": {"O": 0.21, "Si": 0.05, "Hf": 0.14, "Eu": 0.6, "Rb": 0.01}, "threshold_shift_V": -0.239, "largest_force_left_eV_per_angstrom": 0.155, "dopants": {"Eu": {"effective_coordination_number": 5.09, "oxygen_bond_angstrom": 2.282, "share_of_its_oxygens_on_Si": 0.38, "share_of_its_oxygens_on_Hf": 0.54}, "Rb": {"effective_coordination_number": 5.52, "oxygen_bond_angstrom": 2.878, "share_of_its_oxygens_on_Si": 0.55, "share_of_its_oxygens_on_Hf": 0.36}}, "Si_O_Si_bridges": 44, "oxygens_on_one_Si": 8, "O_O_bonds": 0}, "structure_from_the_learned_potentials": {"cell_angstrom": [10.5, 10.5, 29.0], "elements": "O O O O O Si Si O O O O O O O Si O O Si O O O Si Si Si Si O O Si O O O Si O Si O O O O O O O Si O O O Si O Si O O Si Si O O Si O Si O O Si Si O O O Si O Si O O Si O Si Hf Hf Hf Hf Hf O O O O Hf O O Hf O Hf Hf Hf O O O O Hf O Hf O O O O O O O O O O O O O O O Hf Hf O Hf O Hf O O O Hf O Hf O O O O Hf O Hf O Hf Hf Hf O O O O O O O O O Hf O O O Eu O O O O Rb Eu Eu O Eu Eu Eu O O Rb", "tags": "111011110011111000011110100010110000011011011000010000010010110001100001212121212122212122111222111222212211211212212212111122111111212212212211111111111111111111", "positions_angstrom": [[3.858, 7.504, 14.054], [6.342, 8.023, 13.713], [2.334, 4.901, 9.749], [6.349, 4.383, 5.519], [6.912, 9.207, 8.576], [4.896, 7.912, 12.904], [2.382, 4.432, 11.289], [5.112, 6.88, 11.647], [3.03, 7.819, 5.871], [0.044, 4.913, 8.249], [10.476, 0.466, 9.535], [0.223, 5.119, 14.795], [7.954, 0.619, 10.138], [7.686, 6.608, 11.891], [3.083, 10.121, 11.933], [4.617, 9.996, 6.04], [5.6, 1.878, 5.525], [1.66, 4.864, 8.306], [2.139, 3.711, 7.273], [4.416, 9.287, 12.245], [6.813, 8.778, 11.003], [7.906, 7.636, 13.216], [2.621, 9.856, 8.746], [7.954, 4.515, 5.783], [6.523, 7.163, 10.896], [3.749, 8.804, 8.22], [10.024, 2.492, 7.205], [2.183, 3.877, 5.652], [4.432, 2.269, 9.966], [4.959, 3.397, 7.598], [1.862, 9.754, 12.903], [9.989, 6.517, 15.186], [3.728, 3.622, 5.222], [8.817, 10.15, 5.919], [9.662, 0.844, 5.187], [1.021, 2.878, 5.057], [1.15, 9.013, 8.218], [8.63, 6.652, 14.261], [6.555, 6.689, 9.347], [2.187, 6.271, 7.71], [8.765, 8.926, 12.922], [3.541, 2.434, 11.302], [5.723, 0.973, 7.998], [9.2, 8.768, 9.74], [2.633, 9.927, 10.366], [6.803, 7.678, 8.07], [1.872, 5.429, 5.244], [10.202, 9.527, 8.702], [5.679, 7.827, 6.901], [3.618, 1.14, 12.22], [5.149, 3.364, 5.971], [10.038, 2.383, 5.577], [9.385, 9.998, 7.42], [8.171, 4.303, 7.398], [5.798, 0.552, 6.416], [3.105, 0.886, 8.208], [9.48, 3.697, 8.147], [8.848, 3.365, 5.037], [1.941, 2.824, 11.102], [4.233, 8.568, 6.706], [7.726, 9.548, 9.918], [9.207, 2.961, 9.572], [7.244, 10.468, 6.036], [8.555, 5.945, 5.266], [9.135, 7.288, 5.986], [3.884, 3.948, 11.877], [4.464, 1.925, 8.406], [8.223, 7.359, 7.345], [0.26, 7.228, 6.164], [1.817, 6.752, 6.199], [8.934, 8.699, 5.184], [9.376, 1.461, 10.255], [0.887, 1.257, 23.527], [5.27, 4.842, 19.87], [3.482, 3.007, 22.442], [10.029, 8.261, 19.813], [8.73, 6.507, 22.419], [3.766, 2.929, 20.22], [2.365, 4.755, 22.146], [6.293, 6.615, 19.685], [7.61, 4.758, 22.134], [2.581, 3.017, 18.52], [4.852, 3.011, 23.915], [7.294, 10.001, 23.952], [6.146, 1.255, 23.538], [8.961, 10.116, 20.293], [3.482, 6.508, 22.439], [7.769, 2.995, 18.802], [8.728, 10.006, 22.418], [2.039, 3.004, 23.963], [8.604, 8.47, 18.354], [9.598, 6.655, 16.698], [9.678, 1.671, 11.802], [6.147, 4.756, 23.535], [10.097, 3.006, 23.894], [0.891, 4.754, 23.529], [0.942, 9.836, 19.869], [3.941, 1.011, 18.366], [8.99, 1.314, 18.246], [4.892, 1.263, 21.957], [4.892, 8.257, 21.955], [7.296, 6.507, 23.95], [2.037, 6.507, 23.956], [3.722, 9.949, 20.338], [7.611, 8.256, 22.131], [10.139, 1.26, 21.937], [6.315, 3.028, 20.264], [9.128, 4.448, 18.292], [10.14, 8.261, 21.939], [3.76, 10.234, 15.812], [1.418, 1.228, 18.24], [6.148, 8.254, 23.534], [7.641, 10.213, 18.287], [7.295, 3.008, 23.952], [0.891, 8.258, 23.526], [3.717, 6.564, 20.267], [3.48, 10.01, 22.438], [4.851, 10.01, 23.91], [5.893, 2.707, 15.648], [2.036, 10.007, 23.959], [2.505, 9.984, 18.613], [9.056, 6.465, 20.265], [5.183, 1.277, 19.913], [6.493, 4.448, 18.164], [10.098, 6.508, 23.893], [4.851, 6.508, 23.915], [9.009, 2.903, 20.36], [5.105, 8.191, 19.922], [1.734, 8.558, 17.44], [2.585, 6.532, 18.211], [3.941, 4.846, 18.403], [10.489, 4.848, 19.702], [8.728, 3.008, 22.419], [10.413, 1.232, 19.791], [2.364, 1.259, 22.144], [10.139, 4.755, 21.941], [3.486, 2.83, 16.687], [2.366, 8.26, 22.146], [4.89, 4.761, 21.956], [1.46, 4.724, 18.172], [10.095, 10.012, 23.892], [7.61, 1.256, 22.14], [0.199, 0.317, 14.931], [4.96, 1.252, 16.526], [6.206, 6.51, 16.445], [6.399, 1.543, 18.198], [0.974, 3.022, 19.956], [5.041, 4.571, 16.44], [6.259, 9.924, 19.737], [0.666, 7.601, 14.696], [1.666, 5.411, 12.277], [3.218, 6.22, 16.285], [10.422, 2.76, 16.095], [5.023, 8.221, 16.053], [10.238, 10.423, 12.953], [6.369, 9.909, 16.753], [2.144, 6.036, 14.315], [1.722, 9.468, 15.307], [7.858, 6.344, 17.891], [4.099, 8.249, 18.203], [0.95, 6.79, 19.484], [9.484, 4.452, 12.259]]}, "structure_after_r2SCAN": {"cell_angstrom": [10.5, 10.5, 29.0], "elements": "O O O O O Si Si O O O O O O O Si O O Si O O O Si Si Si Si O O Si O O O Si O Si O O O O O O O Si O O O Si O Si O O Si Si O O Si O Si O O Si Si O O O Si O Si O O Si O Si Hf Hf Hf Hf Hf O O O O Hf O O Hf O Hf Hf Hf O O O O Hf O Hf O O O O O O O O O O O O O O O Hf Hf O Hf O Hf O O O Hf O Hf O O O O Hf O Hf O Hf Hf Hf O O O O O O O O O Hf O O O Eu O O O O Rb Eu Eu O Eu Eu Eu O O Rb", "tags": "111011110011111000011110100010110000011011011000010000010010110001100001212121212122212122111222111222212211211212212212111122111111212212212211111111111111111111", "positions_angstrom": [[3.763, 7.152, 14.102], [6.256, 7.728, 13.832], [2.311, 4.864, 9.762], [6.349, 4.383, 5.519], [6.909, 9.204, 8.59], [4.81, 7.707, 13.011], [2.194, 4.25, 11.25], [5.06, 6.839, 11.634], [3.03, 7.819, 5.871], [0.044, 4.913, 8.249], [10.489, 0.461, 9.52], [0.099, 4.691, 14.836], [7.974, 0.592, 10.17], [7.609, 6.514, 11.918], [3.048, 9.965, 11.991], [4.617, 9.996, 6.04], [5.6, 1.878, 5.525], [1.66, 4.864, 8.306], [2.139, 3.711, 7.273], [4.356, 9.152, 12.47], [6.819, 8.751, 11.031], [7.833, 7.398, 13.336], [2.62, 9.828, 8.782], [7.954, 4.515, 5.783], [6.487, 7.146, 10.917], [3.749, 8.804, 8.22], [10.024, 2.492, 7.205], [2.183, 3.877, 5.652], [4.484, 2.264, 10.006], [4.959, 3.397, 7.598], [1.789, 9.571, 12.901], [9.9, 6.102, 15.258], [3.728, 3.622, 5.222], [8.817, 10.15, 5.919], [9.662, 0.844, 5.187], [1.021, 2.878, 5.057], [1.15, 9.013, 8.218], [8.563, 6.34, 14.309], [6.535, 6.698, 9.351], [2.187, 6.271, 7.71], [8.667, 8.717, 13.134], [3.472, 2.307, 11.272], [5.723, 0.973, 7.998], [9.205, 8.759, 9.747], [2.678, 9.777, 10.401], [6.803, 7.678, 8.07], [1.872, 5.429, 5.244], [10.202, 9.527, 8.702], [5.679, 7.827, 6.901], [3.547, 1.015, 12.194], [5.149, 3.364, 5.971], [10.038, 2.383, 5.577], [9.385, 9.998, 7.42], [8.171, 4.303, 7.398], [5.798, 0.552, 6.416], [3.11, 0.879, 8.289], [9.48, 3.697, 8.147], [8.848, 3.365, 5.037], [1.895, 2.644, 10.888], [4.233, 8.568, 6.706], [7.724, 9.524, 9.938], [9.219, 2.935, 9.572], [7.244, 10.468, 6.036], [8.555, 5.945, 5.266], [9.135, 7.288, 5.986], [3.662, 3.803, 11.971], [4.473, 1.924, 8.437], [8.223, 7.359, 7.345], [0.26, 7.228, 6.164], [1.817, 6.752, 6.199], [8.934, 8.699, 5.184], [9.403, 1.44, 10.277], [0.834, 0.688, 23.788], [5.19, 4.299, 20.13], [3.429, 2.438, 22.703], [9.97, 7.719, 20.094], [8.677, 5.938, 22.679], [3.702, 2.356, 20.455], [2.312, 4.186, 22.407], [6.21, 6.062, 19.962], [7.557, 4.188, 22.395], [2.505, 2.477, 18.794], [4.799, 2.442, 24.176], [7.242, 9.432, 24.213], [6.094, 0.686, 23.799], [8.885, 9.563, 20.561], [3.43, 5.939, 22.7], [7.687, 2.439, 19.098], [8.675, 9.437, 22.678], [1.986, 2.435, 24.224], [8.594, 7.937, 18.612], [9.49, 6.155, 16.772], [9.715, 1.597, 11.829], [6.094, 4.187, 23.796], [10.044, 2.437, 24.154], [0.838, 4.185, 23.79], [0.848, 9.286, 20.112], [3.91, 0.357, 18.61], [8.927, 0.765, 18.54], [4.839, 0.694, 22.217], [4.839, 7.688, 22.216], [7.243, 5.938, 24.21], [1.984, 5.938, 24.216], [3.646, 9.363, 20.608], [7.558, 7.687, 22.392], [10.086, 0.691, 22.198], [6.236, 2.474, 20.535], [9.073, 3.888, 18.572], [10.087, 7.692, 22.2], [3.829, 9.79, 15.865], [1.371, 0.706, 18.55], [6.095, 7.685, 23.794], [7.588, 9.655, 18.603], [7.242, 2.439, 24.212], [0.838, 7.689, 23.787], [3.662, 5.983, 20.56], [3.427, 9.441, 22.699], [4.798, 9.441, 24.171], [5.899, 2.1, 15.904], [1.983, 9.438, 24.22], [2.417, 9.444, 18.885], [9.044, 5.905, 20.536], [5.109, 0.699, 20.175], [6.416, 3.888, 18.44], [10.045, 5.939, 24.154], [4.798, 5.939, 24.176], [8.941, 2.335, 20.632], [5.001, 7.62, 20.193], [1.729, 8.175, 17.545], [2.531, 5.966, 18.388], [3.863, 4.342, 18.643], [10.43, 4.312, 19.958], [8.675, 2.438, 22.68], [10.341, 0.699, 20.067], [2.311, 0.69, 22.404], [10.086, 4.186, 22.202], [3.473, 2.242, 17.018], [2.313, 7.691, 22.406], [4.837, 4.192, 22.217], [1.393, 4.163, 18.42], [10.042, 9.443, 24.153], [7.558, 0.687, 22.401], [0.21, 0.06, 15.041], [4.949, 0.672, 16.794], [6.175, 5.958, 16.608], [6.356, 0.972, 18.512], [0.898, 2.497, 20.222], [5.006, 4.003, 16.642], [6.173, 9.336, 20.007], [0.62, 7.165, 14.821], [1.352, 5.108, 12.253], [3.126, 5.699, 16.447], [10.314, 2.397, 16.344], [4.929, 7.688, 16.249], [10.148, 10.268, 13.035], [6.324, 9.337, 17.071], [2.081, 5.55, 14.345], [1.706, 9.102, 15.405], [7.812, 5.815, 18.11], [3.997, 7.621, 18.464], [0.88, 6.295, 19.604], [9.154, 4.223, 12.399]]}, "run_times": ["melt and quench of 2 cells with the learned potential PET-MAD, 64 runs (162 atoms): 2,958 to 5,435 s each on 4 vCPUs (AMD EPYC, Intel Xeon).", "r²SCAN relaxation in VASP, 127 runs (162 atoms): 1,085 to 6,194 s each on 16 vCPUs (AMD EPYC, Intel Xeon).", "HSE06 single point in VASP, 4 runs (162 atoms): 1,265 to 1,934 s each on 16 vCPUs (AMD EPYC, Intel Xeon)."]}